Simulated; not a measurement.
{"formula": "FeSi2", "space_group": "Fm-3m", "property": "altermagnetism and spin splitting", "method": {"name": "r²SCAN", "program": "dft", "known_error": "Its classing of a given order agreed with a second analysis for all 137 antiferromagnets in our tests, so it is as sure as the calculated order and structure."}, "notes": ["In the calculated order, spins are opposed in half of the Fe–Fe pairs at 3.80 Å and in all at 5.37 Å. The real crystal's pattern can be another.", "The remaining notes are on the crystal's structure and ground state.", "r²SCAN puts the magnetic metals Cr, Fe and Co too low in energy beside many of their compounds, so one that has been made can seem unstable, most of all where that element is among its competing phases.", "r²SCAN can give a metal moments that are too large, or that the real one lacks, and can choose the wrong order."], "caution": "The crystal's structure or ground state is in some doubt; see the notes after the results.", "structure": {"cell": {"a": 5.37}, "sites": [["Fe", "4a", 0, 0, 0], ["Si", "8c", 0.25, 0.25, 0.25]], "relaxed_in": "r²SCAN", "starting_structure": "a calculated one from the Materials Cloud three-dimensional crystals database, as copied in the data set Massive Atomic Diversity"}, "values": {"is_altermagnet": false, "largest_spin_moment_within_a_sphere_μB": 0.93}, "ground_state": {"method": "r²SCAN", "program": "dft", "energy_above_hull_meV_per_atom": 205, "magnetic_order": "antiferromagnetic"}, "notes_on_the_results": {"notes": ["It isn't an altermagnet, since a translation takes one spin's atoms to the other's, which makes the two spins' bands the same at every k-point. None of the orders that were searched is one.", "The remaining notes are on the crystal's structure and ground state.", "The crystal lies 205 meV per atom above another structure of this formula, a measured one (COD 2106045) in space group Cmce.", "In its magnetic order, a distortion strains the crystal by up to 0.3%, which is averaged out in the structure that is given."]}}